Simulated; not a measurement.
{"formula": "SrHfSb2", "space_group": "R-3m", "property": "band gap", "method": {"name": "HSE06, without phonons or spin–orbit coupling, but for the values that name the coupling", "program": "dft", "known_error": "In our tests HSE06 closed several narrow gaps, of up to 0.3 eV, and an optical one of 0.75 eV. A zero can also be false where the real crystal has a lower symmetry."}, "values": {"band_gap_eV": 0.0, "band_gap_with_spin_orbit_eV": 0.0}, "structure": {"cell": {"a": 4.268, "c": 22.553}, "sites": [["Sr", "3a", 0, 0, 0], ["Hf", "3b", 0, 0, 0.5], ["Sb", "6c", 0, 0, 0.2375]], "relaxed_in": "r²SCAN+rVV10", "starting_structure": "a calculated one from the Alexandria database"}, "ground_state": {"method": "r²SCAN+rVV10", "program": "dft", "energy_above_hull_meV_per_atom": 0, "band_gap_eV": 0.0, "band_gap_with_spin_orbit_eV": 0.0, "magnetic_order": "none"}, "notes_on_the_results": {"notes": ["When HSE06 is made self-consistent with spin–orbit coupling, there is still no gap."]}, "run_times": {"this_property": ["HSE06 single point with band energies (4 atoms, 196 k-points, bands at 2 k-points): 27 s on 16 vCPUs (AMD EPYC).", "r²SCAN+SOC single point with band energies (4 atoms, 256 k-points, with a search for the band edges over many further k-points): 10 s on 16 vCPUs (AMD EPYC).", "HSE06+SOC single point with band energies (4 atoms, 196 k-points, bands at 2 k-points): 4.5 min on 16 vCPUs (AMD EPYC).", "r²SCAN single point, 2 runs (4 atoms): 6 s (81 k-points) and 14 s (2,048 k-points) on 4 vCPUs (AMD EPYC).", "r²SCAN single point with band energies (4 atoms, 400 k-points, bands at 229 k-points): 18 s on 4 vCPUs (AMD EPYC).", "Together these used 84 vCPU-minutes."]}}